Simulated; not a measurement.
{"series": "A film of polar (Pca2₁) HfO₂, at the polar bulk's lattice, between Ir(111) electrodes", "what_changes": "the film's orientation", "about": "These values are gathered from the members' own records, and the series may have further members that aren't given here. A pair of members is compared in the methods that have both. The methods disagree on it if two put it in opposite orders, each by more than any stated margin, and it's otherwise too close to tell if one is within that margin. Signs are counted likewise. A percentage is null where the mean size is within the margin. Agreement between methods doesn't show that they're right.", "quantities": [{"quantity": "the electron barrier at the top electrode, with the polarisation pointing towards it, with HSE06's band edges, in eV", "methods_and_checks": ["Each is a shorted, periodic stack at 0 K, relaxed in r²SCAN+rVV10 in VASP from one domain, with interfaces that the learned potential PET-MAD proposed. The other methods are single points on that structure. The electrodes are strained onto the film, by amounts and in cells that can differ between members. An alloy is one ordered arrangement. A stack with an electrode of pure Fe, Co or Ni has collinear spin, and any other has no spin, even if it's magnetic. A barrier is the distance from the Fermi level to the film's band edge, extrapolated to its outermost cations along the straight line of the electrostatic potential at its middle's atoms, whose slope is the field. In a polar (001) fluorite that line is fitted with a tail from each face, which falls to 31% a plane, so its field is the one that the middle would have without the faces' distortions. The values with HSE06's edges are r²SCAN+rVV10's, moved by HSE06's shift of the edge in the film's bulk, so for one bulk their changes are r²SCAN+rVV10's own. These ideal interfaces miss our marks against measured ones, which are rough, oxidised and full of defects. Our 52 barriers with HSE06's edges are a mean of 0.6 eV (28%) off, counting three that we couldn't calculate as wholly wrong, and their changes between electrodes 0.47 eV (94%), with 71% of signs right. In GaN the Fermi level always came out too near the valence band, by up to 1.2 eV. In our own tests, HSE06 in the whole stack differed from its edges alone by a mean of 0.15 eV, and by up to 0.7 (25%). An electrode twice as thick moved two stacks' barriers by up to 0.07 eV (3%), and Quantum ESPRESSO matched VASP's PBEsol barriers to a mean of 0.01 eV (under 1%). Faces of nearly the same energy can have very different barriers, and the search can miss a lower one. Between HfO₂, Hf₀.₅Zr₀.₅O₂ and ZrO₂ on one electrode, beyond the usual shift between those films, 30% of the barriers differed by over 0.25 eV (14% of their mean), and the worst by 2.5 eV, which can reverse the change on switching. So such a difference may come from the face that was found, and not from the film or electrode."], "members": [{"member": "(001), 8 cation planes thick", "note": "Its cell has 26 Å², with an electrode strained by up to 6%.", "HSE06's edges on r²SCAN+rVV10's line-up": 3.51}, {"member": "(111), 6 cation planes thick", "note": "Its cell has 45 Å², with an electrode strained by up to 1%.", "HSE06's edges on r²SCAN+rVV10's line-up": 3.01}]}, {"quantity": "the electron barrier at the top electrode, with the polarisation pointing towards it, in eV", "methods_and_checks": ["Each is a shorted, periodic stack at 0 K, relaxed in r²SCAN+rVV10 in VASP from one domain, with interfaces that the learned potential PET-MAD proposed. The other methods are single points on that structure. The electrodes are strained onto the film, by amounts and in cells that can differ between members. An alloy is one ordered arrangement. A stack with an electrode of pure Fe, Co or Ni has collinear spin, and any other has no spin, even if it's magnetic. A barrier is the distance from the Fermi level to the film's band edge, extrapolated to its outermost cations along the straight line of the electrostatic potential at its middle's atoms, whose slope is the field. In a polar (001) fluorite that line is fitted with a tail from each face, which falls to 31% a plane, so its field is the one that the middle would have without the faces' distortions. These ideal interfaces miss our marks against measured ones, which are rough, oxidised and full of defects. Our 52 barriers with HSE06's edges are a mean of 0.6 eV (28%) off, counting three that we couldn't calculate as wholly wrong, and their changes between electrodes 0.47 eV (94%), with 71% of signs right. In GaN the Fermi level always came out too near the valence band, by up to 1.2 eV. In our own tests, HSE06 in the whole stack differed from its edges alone by a mean of 0.15 eV, and by up to 0.7 (25%). An electrode twice as thick moved two stacks' barriers by up to 0.07 eV (3%), and Quantum ESPRESSO matched VASP's PBEsol barriers to a mean of 0.01 eV (under 1%). Faces of nearly the same energy can have very different barriers, and the search can miss a lower one. Between HfO₂, Hf₀.₅Zr₀.₅O₂ and ZrO₂ on one electrode, beyond the usual shift between those films, 30% of the barriers differed by over 0.25 eV (14% of their mean), and the worst by 2.5 eV, which can reverse the change on switching. So such a difference may come from the face that was found, and not from the film or electrode."], "members": [{"member": "(001), 8 cation planes thick", "note": "Its cell has 26 Å², with an electrode strained by up to 6%.", "r²SCAN+rVV10": 3.08, "PBEsol": 2.73, "LDA": 2.64, "RPBE": 2.87, "TASK": 3.67}, {"member": "(111), 6 cation planes thick", "note": "Its cell has 45 Å², with an electrode strained by up to 1%.", "r²SCAN+rVV10": 2.59, "PBEsol": 2.25, "LDA": 2.16, "RPBE": 2.4, "TASK": 3.16}], "agreement": {"margin": 0.05, "all methods": {"on_each_member's_sign": {"agree": 2, "disagree": 0}, "on_each_pair's_order": {"agree": 1, "disagree": 0}}, "PBEsol against r²SCAN+rVV10": {"on_each_member's_sign": {"agree": 2, "disagree": 0}, "on_each_pair's_order": {"agree": 1, "disagree": 0}, "mean_difference": -0.345, "mean_absolute_difference_as_percent_of_the_mean_size": 12.2, "mean_absolute_difference_in_changes_between_members_as_percent_of_their_mean_size": 2.0}, "LDA against r²SCAN+rVV10": {"on_each_member's_sign": {"agree": 2, "disagree": 0}, "on_each_pair's_order": {"agree": 1, "disagree": 0}, "mean_difference": -0.435, "mean_absolute_difference_as_percent_of_the_mean_size": 15.3, "mean_absolute_difference_in_changes_between_members_as_percent_of_their_mean_size": 2.0}, "RPBE against r²SCAN+rVV10": {"on_each_member's_sign": {"agree": 2, "disagree": 0}, "on_each_pair's_order": {"agree": 1, "disagree": 0}, "mean_difference": -0.2, "mean_absolute_difference_as_percent_of_the_mean_size": 7.1, "mean_absolute_difference_in_changes_between_members_as_percent_of_their_mean_size": 4.1}, "TASK against r²SCAN+rVV10": {"on_each_member's_sign": {"agree": 2, "disagree": 0}, "on_each_pair's_order": {"agree": 1, "disagree": 0}, "mean_difference": 0.58, "mean_absolute_difference_as_percent_of_the_mean_size": 20.5, "mean_absolute_difference_in_changes_between_members_as_percent_of_their_mean_size": 4.1}}}, {"quantity": "the electron barrier at the top electrode, with the polarisation pointing away from it, with HSE06's band edges, in eV", "methods_and_checks": ["Each is a shorted, periodic stack at 0 K, relaxed in r²SCAN+rVV10 in VASP from one domain, with interfaces that the learned potential PET-MAD proposed. The other methods are single points on that structure. The electrodes are strained onto the film, by amounts and in cells that can differ between members. An alloy is one ordered arrangement. A stack with an electrode of pure Fe, Co or Ni has collinear spin, and any other has no spin, even if it's magnetic. A barrier is the distance from the Fermi level to the film's band edge, extrapolated to its outermost cations along the straight line of the electrostatic potential at its middle's atoms, whose slope is the field. In a polar (001) fluorite that line is fitted with a tail from each face, which falls to 31% a plane, so its field is the one that the middle would have without the faces' distortions. The values with HSE06's edges are r²SCAN+rVV10's, moved by HSE06's shift of the edge in the film's bulk, so for one bulk their changes are r²SCAN+rVV10's own. These ideal interfaces miss our marks against measured ones, which are rough, oxidised and full of defects. Our 52 barriers with HSE06's edges are a mean of 0.6 eV (28%) off, counting three that we couldn't calculate as wholly wrong, and their changes between electrodes 0.47 eV (94%), with 71% of signs right. In GaN the Fermi level always came out too near the valence band, by up to 1.2 eV. In our own tests, HSE06 in the whole stack differed from its edges alone by a mean of 0.15 eV, and by up to 0.7 (25%). An electrode twice as thick moved two stacks' barriers by up to 0.07 eV (3%), and Quantum ESPRESSO matched VASP's PBEsol barriers to a mean of 0.01 eV (under 1%). Faces of nearly the same energy can have very different barriers, and the search can miss a lower one. Between HfO₂, Hf₀.₅Zr₀.₅O₂ and ZrO₂ on one electrode, beyond the usual shift between those films, 30% of the barriers differed by over 0.25 eV (14% of their mean), and the worst by 2.5 eV, which can reverse the change on switching. So such a difference may come from the face that was found, and not from the film or electrode."], "members": [{"member": "(001), 8 cation planes thick", "note": "Its cell has 26 Å², with an electrode strained by up to 6%.", "HSE06's edges on r²SCAN+rVV10's line-up": 3.22}, {"member": "(111), 6 cation planes thick", "note": "Its cell has 45 Å², with an electrode strained by up to 1%.", "HSE06's edges on r²SCAN+rVV10's line-up": 2.87}]}, {"quantity": "the electron barrier at the top electrode, with the polarisation pointing away from it, in eV", "methods_and_checks": ["Each is a shorted, periodic stack at 0 K, relaxed in r²SCAN+rVV10 in VASP from one domain, with interfaces that the learned potential PET-MAD proposed. The other methods are single points on that structure. The electrodes are strained onto the film, by amounts and in cells that can differ between members. An alloy is one ordered arrangement. A stack with an electrode of pure Fe, Co or Ni has collinear spin, and any other has no spin, even if it's magnetic. A barrier is the distance from the Fermi level to the film's band edge, extrapolated to its outermost cations along the straight line of the electrostatic potential at its middle's atoms, whose slope is the field. In a polar (001) fluorite that line is fitted with a tail from each face, which falls to 31% a plane, so its field is the one that the middle would have without the faces' distortions. These ideal interfaces miss our marks against measured ones, which are rough, oxidised and full of defects. Our 52 barriers with HSE06's edges are a mean of 0.6 eV (28%) off, counting three that we couldn't calculate as wholly wrong, and their changes between electrodes 0.47 eV (94%), with 71% of signs right. In GaN the Fermi level always came out too near the valence band, by up to 1.2 eV. In our own tests, HSE06 in the whole stack differed from its edges alone by a mean of 0.15 eV, and by up to 0.7 (25%). An electrode twice as thick moved two stacks' barriers by up to 0.07 eV (3%), and Quantum ESPRESSO matched VASP's PBEsol barriers to a mean of 0.01 eV (under 1%). Faces of nearly the same energy can have very different barriers, and the search can miss a lower one. Between HfO₂, Hf₀.₅Zr₀.₅O₂ and ZrO₂ on one electrode, beyond the usual shift between those films, 30% of the barriers differed by over 0.25 eV (14% of their mean), and the worst by 2.5 eV, which can reverse the change on switching. So such a difference may come from the face that was found, and not from the film or electrode."], "members": [{"member": "(001), 8 cation planes thick", "note": "Its cell has 26 Å², with an electrode strained by up to 6%.", "r²SCAN+rVV10": 2.8, "PBEsol": 2.44, "LDA": 2.35, "RPBE": 2.56, "TASK": 3.34}, {"member": "(111), 6 cation planes thick", "note": "Its cell has 45 Å², with an electrode strained by up to 1%.", "r²SCAN+rVV10": 2.45, "PBEsol": 2.13, "LDA": 2.03, "RPBE": 2.27, "TASK": 3.02}], "agreement": {"margin": 0.05, "all methods": {"on_each_member's_sign": {"agree": 2, "disagree": 0}, "on_each_pair's_order": {"agree": 1, "disagree": 0}}, "PBEsol against r²SCAN+rVV10": {"on_each_member's_sign": {"agree": 2, "disagree": 0}, "on_each_pair's_order": {"agree": 1, "disagree": 0}, "mean_difference": -0.34, "mean_absolute_difference_as_percent_of_the_mean_size": 13.0, "mean_absolute_difference_in_changes_between_members_as_percent_of_their_mean_size": 11.4}, "LDA against r²SCAN+rVV10": {"on_each_member's_sign": {"agree": 2, "disagree": 0}, "on_each_pair's_order": {"agree": 1, "disagree": 0}, "mean_difference": -0.435, "mean_absolute_difference_as_percent_of_the_mean_size": 16.6, "mean_absolute_difference_in_changes_between_members_as_percent_of_their_mean_size": 8.6}, "RPBE against r²SCAN+rVV10": {"on_each_member's_sign": {"agree": 2, "disagree": 0}, "on_each_pair's_order": {"agree": 1, "disagree": 0}, "mean_difference": -0.21, "mean_absolute_difference_as_percent_of_the_mean_size": 8.0, "mean_absolute_difference_in_changes_between_members_as_percent_of_their_mean_size": 17.1}, "TASK against r²SCAN+rVV10": {"on_each_member's_sign": {"agree": 2, "disagree": 0}, "on_each_pair's_order": {"agree": 1, "disagree": 0}, "mean_difference": 0.555, "mean_absolute_difference_as_percent_of_the_mean_size": 21.1, "mean_absolute_difference_in_changes_between_members_as_percent_of_their_mean_size": 8.6}}}, {"quantity": "the upward polarisation in the film's middle, as a share of the bulk's at the same strain, after relaxing from the upward state", "methods_and_checks": ["Each is a shorted, periodic stack at 0 K, relaxed in r²SCAN+rVV10 in VASP from one domain, with interfaces that the learned potential PET-MAD proposed. The other methods are single points on that structure. The electrodes are strained onto the film, by amounts and in cells that can differ between members. An alloy is one ordered arrangement. A stack with an electrode of pure Fe, Co or Ni has collinear spin, and any other has no spin, even if it's magnetic. The barriers' changes on switching also miss our mark. Eight are a mean of 0.7 eV (130%) from measured ones, which is worse than guessing no change. SrRuO₃'s screening length on BaTiO₃ is 2.1 and 3.4 times two measured ones. An electrode twice as thick moved two stacks' changes by 0.05 eV (14 and 10%). Faces of nearly the same energy can have very different barriers, and the search can miss a lower one. Between HfO₂, Hf₀.₅Zr₀.₅O₂ and ZrO₂ on one electrode, beyond the usual shift between those films, 30% of the barriers differed by over 0.25 eV (14% of their mean), and the worst by 2.5 eV, which can reverse the change on switching. So such a difference may come from the face that was found, and not from the film or electrode."], "members": [{"member": "(001), 8 cation planes thick", "note": "Its cell has 26 Å², with an electrode strained by up to 6%.", "r²SCAN+rVV10": 1.04}, {"member": "(111), 6 cation planes thick", "note": "Its cell has 45 Å², with an electrode strained by up to 1%.", "r²SCAN+rVV10": 1.04}]}, {"quantity": "the top electrode's electron barrier with the polarisation pointing away from it, less that with it pointing towards it, in eV", "methods_and_checks": ["Each is a shorted, periodic stack at 0 K, relaxed in r²SCAN+rVV10 in VASP from one domain, with interfaces that the learned potential PET-MAD proposed. The other methods are single points on that structure. The electrodes are strained onto the film, by amounts and in cells that can differ between members. An alloy is one ordered arrangement. A stack with an electrode of pure Fe, Co or Ni has collinear spin, and any other has no spin, even if it's magnetic. A barrier is the distance from the Fermi level to the film's band edge, extrapolated to its outermost cations along the straight line of the electrostatic potential at its middle's atoms, whose slope is the field. In a polar (001) fluorite that line is fitted with a tail from each face, which falls to 31% a plane, so its field is the one that the middle would have without the faces' distortions. A cubic electrode on a perovskite starts from one registry in both polarities, and otherwise each polarity has its own lowest interfaces. A change in their bonding can outweigh the imperfect screening, and reverse the sign. The barriers' changes on switching also miss our mark. Eight are a mean of 0.7 eV (130%) from measured ones, which is worse than guessing no change. SrRuO₃'s screening length on BaTiO₃ is 2.1 and 3.4 times two measured ones. An electrode twice as thick moved two stacks' changes by 0.05 eV (14 and 10%). Faces of nearly the same energy can have very different barriers, and the search can miss a lower one. Between HfO₂, Hf₀.₅Zr₀.₅O₂ and ZrO₂ on one electrode, beyond the usual shift between those films, 30% of the barriers differed by over 0.25 eV (14% of their mean), and the worst by 2.5 eV, which can reverse the change on switching. So such a difference may come from the face that was found, and not from the film or electrode."], "members": [{"member": "(001), 8 cation planes thick", "note": "Its cell has 26 Å², with an electrode strained by up to 6%.", "r²SCAN+rVV10": -0.29, "PBEsol": -0.29, "LDA": -0.29, "RPBE": -0.31, "TASK": -0.34}, {"member": "(111), 6 cation planes thick", "note": "Its cell has 45 Å², with an electrode strained by up to 1%.", "r²SCAN+rVV10": -0.14, "PBEsol": -0.13, "LDA": -0.13, "RPBE": -0.13, "TASK": -0.14}], "agreement": {"margin": 0.05, "all methods": {"on_each_member's_sign": {"agree": 2, "disagree": 0}, "on_each_pair's_order": {"agree": 1, "disagree": 0}}, "PBEsol against r²SCAN+rVV10": {"on_each_member's_sign": {"agree": 2, "disagree": 0}, "on_each_pair's_order": {"agree": 1, "disagree": 0}, "mean_difference": 0.005, "mean_absolute_difference_as_percent_of_the_mean_size": 2.3, "mean_absolute_difference_in_changes_between_members_as_percent_of_their_mean_size": 6.7}, "LDA against r²SCAN+rVV10": {"on_each_member's_sign": {"agree": 2, "disagree": 0}, "on_each_pair's_order": {"agree": 1, "disagree": 0}, "mean_difference": 0.005, "mean_absolute_difference_as_percent_of_the_mean_size": 2.3, "mean_absolute_difference_in_changes_between_members_as_percent_of_their_mean_size": 6.7}, "RPBE against r²SCAN+rVV10": {"on_each_member's_sign": {"agree": 2, "disagree": 0}, "on_each_pair's_order": {"agree": 1, "disagree": 0}, "mean_difference": -0.005, "mean_absolute_difference_as_percent_of_the_mean_size": 7.0, "mean_absolute_difference_in_changes_between_members_as_percent_of_their_mean_size": 20.0}, "TASK against r²SCAN+rVV10": {"on_each_member's_sign": {"agree": 2, "disagree": 0}, "on_each_pair's_order": {"agree": 1, "disagree": 0}, "mean_difference": -0.025, "mean_absolute_difference_as_percent_of_the_mean_size": 11.6, "mean_absolute_difference_in_changes_between_members_as_percent_of_their_mean_size": 33.3}}}, {"quantity": "the top electrode's effective screening length, in Å", "methods_and_checks": ["Each is a shorted, periodic stack at 0 K, relaxed in r²SCAN+rVV10 in VASP from one domain, with interfaces that the learned potential PET-MAD proposed. The other methods are single points on that structure. The electrodes are strained onto the film, by amounts and in cells that can differ between members. An alloy is one ordered arrangement. A stack with an electrode of pure Fe, Co or Ni has collinear spin, and any other has no spin, even if it's magnetic. A barrier is the distance from the Fermi level to the film's band edge, extrapolated to its outermost cations along the straight line of the electrostatic potential at its middle's atoms, whose slope is the field. In a polar (001) fluorite that line is fitted with a tail from each face, which falls to 31% a plane, so its field is the one that the middle would have without the faces' distortions. The effective screening length is ε₀ times the barrier's change on switching, over the displacement field's. A cubic electrode on a perovskite starts from one registry in both polarities, and otherwise each polarity has its own lowest interfaces. A change in their bonding can outweigh the imperfect screening, and reverse the sign. The barriers' changes on switching also miss our mark. Eight are a mean of 0.7 eV (130%) from measured ones, which is worse than guessing no change. SrRuO₃'s screening length on BaTiO₃ is 2.1 and 3.4 times two measured ones. An electrode twice as thick moved two stacks' changes by 0.05 eV (14 and 10%). Faces of nearly the same energy can have very different barriers, and the search can miss a lower one. Between HfO₂, Hf₀.₅Zr₀.₅O₂ and ZrO₂ on one electrode, beyond the usual shift between those films, 30% of the barriers differed by over 0.25 eV (14% of their mean), and the worst by 2.5 eV, which can reverse the change on switching. So such a difference may come from the face that was found, and not from the film or electrode."], "members": [{"member": "(001), 8 cation planes thick", "note": "Its cell has 26 Å², with an electrode strained by up to 6%.", "r²SCAN+rVV10": -0.022}, {"member": "(111), 6 cation planes thick", "note": "Its cell has 45 Å², with an electrode strained by up to 1%.", "r²SCAN+rVV10": -0.018}]}, {"quantity": "the field along the polarisation, in MV/cm", "methods_and_checks": ["Each is a shorted, periodic stack at 0 K, relaxed in r²SCAN+rVV10 in VASP from one domain, with interfaces that the learned potential PET-MAD proposed. The other methods are single points on that structure. The electrodes are strained onto the film, by amounts and in cells that can differ between members. An alloy is one ordered arrangement. A stack with an electrode of pure Fe, Co or Ni has collinear spin, and any other has no spin, even if it's magnetic. A barrier is the distance from the Fermi level to the film's band edge, extrapolated to its outermost cations along the straight line of the electrostatic potential at its middle's atoms, whose slope is the field. In a polar (001) fluorite that line is fitted with a tail from each face, which falls to 31% a plane, so its field is the one that the middle would have without the faces' distortions. A cubic electrode on a perovskite starts from one registry in both polarities, and otherwise each polarity has its own lowest interfaces. A change in their bonding can outweigh the imperfect screening, and reverse the sign. The barriers' changes on switching also miss our mark. Eight are a mean of 0.7 eV (130%) from measured ones, which is worse than guessing no change. SrRuO₃'s screening length on BaTiO₃ is 2.1 and 3.4 times two measured ones. An electrode twice as thick moved two stacks' changes by 0.05 eV (14 and 10%). Faces of nearly the same energy can have very different barriers, and the search can miss a lower one. Between HfO₂, Hf₀.₅Zr₀.₅O₂ and ZrO₂ on one electrode, beyond the usual shift between those films, 30% of the barriers differed by over 0.25 eV (14% of their mean), and the worst by 2.5 eV, which can reverse the change on switching. So such a difference may come from the face that was found, and not from the film or electrode."], "members": [{"member": "(001), 8 cation planes thick", "note": "Its cell has 26 Å², with an electrode strained by up to 6%.", "r²SCAN+rVV10": 1.64, "PBEsol": 1.66, "LDA": 1.65, "RPBE": 1.75, "TASK": 1.92}, {"member": "(111), 6 cation planes thick", "note": "Its cell has 45 Å², with an electrode strained by up to 1%.", "r²SCAN+rVV10": 0.94, "PBEsol": 0.87, "LDA": 0.85, "RPBE": 0.92, "TASK": 0.97}], "agreement": {"margin": 0.3, "all methods": {"on_each_member's_sign": {"agree": 2, "disagree": 0}, "on_each_pair's_order": {"agree": 1, "disagree": 0}}, "PBEsol against r²SCAN+rVV10": {"on_each_member's_sign": {"agree": 2, "disagree": 0}, "on_each_pair's_order": {"agree": 1, "disagree": 0}, "mean_difference": -0.025, "mean_absolute_difference_as_percent_of_the_mean_size": 3.5, "mean_absolute_difference_in_changes_between_members_as_percent_of_their_mean_size": 12.9}, "LDA against r²SCAN+rVV10": {"on_each_member's_sign": {"agree": 2, "disagree": 0}, "on_each_pair's_order": {"agree": 1, "disagree": 0}, "mean_difference": -0.04, "mean_absolute_difference_as_percent_of_the_mean_size": 3.9, "mean_absolute_difference_in_changes_between_members_as_percent_of_their_mean_size": 14.3}, "RPBE against r²SCAN+rVV10": {"on_each_member's_sign": {"agree": 2, "disagree": 0}, "on_each_pair's_order": {"agree": 1, "disagree": 0}, "mean_difference": 0.045, "mean_absolute_difference_as_percent_of_the_mean_size": 5.0, "mean_absolute_difference_in_changes_between_members_as_percent_of_their_mean_size": 18.6}, "TASK against r²SCAN+rVV10": {"on_each_member's_sign": {"agree": 2, "disagree": 0}, "on_each_pair's_order": {"agree": 1, "disagree": 0}, "mean_difference": 0.155, "mean_absolute_difference_as_percent_of_the_mean_size": 12.0, "mean_absolute_difference_in_changes_between_members_as_percent_of_their_mean_size": 35.7}}}]}